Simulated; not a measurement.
{"formula": "CsAg3F6", "space_group": "P1", "property": "band gap", "method": {"name": "HSE06, without phonons or spin–orbit coupling", "program": "dft", "known_error": "We have no test on such magnets, and in our tests on 44 magnetic insulators of 3d metals HSE06 missed the measured gap by 0.7 eV on average."}, "notes": ["Whether the gap is direct is judged in the zone of the magnetic cell, which is twice as large as the crystal's primitive cell and folds its bands.", "The remaining notes are on the crystal's structure and ground state.", "r²SCAN can choose the wrong magnetic order, or give one to a crystal that really has none."], "caution": "The crystal's structure or ground state is in some doubt; see the notes after the results.", "values": {"band_gap_eV": 2.19, "gap_type": "direct", "least_direct_gap_eV": 2.19, "sizes_of_the_largest_moments_within_atomic_spheres_μB": {"Ag": 0.58, "F": 0.11}}, "structure": {"cell": {"a": 6.105, "b": 6.075, "c": 6.207, "alpha": 118.62, "beta": 92.45, "gamma": 116.98}, "sites": [["Cs", "1a", 0, 0, 0], ["Ag", "1a", 0.2711, 0.5151, 0.7612], ["Ag", "1a", 0.4017, 0.8749, 0.406], ["Ag", "1a", 0.7601, 0.5172, 0.2626], ["F", "1a", 0.0196, 0.5224, 0.5135], ["F", "1a", 0.1283, 0.0618, 0.5049], ["F", "1a", 0.4685, 0.9725, 0.0612], ["F", "1a", 0.5127, 0.5109, 0.0111], ["F", "1a", 0.5481, 0.6279, 0.5068], ["F", "1a", 0.9784, 0.4763, 0.0144]], "relaxed_in": "r²SCAN", "starting_structure": "a calculated one from the Alexandria database"}, "ground_state": {"method": "r²SCAN", "program": "dft", "energy_above_hull_meV_per_atom": 40, "band_gap_eV": 0.43, "magnetic_order": "antiferromagnetic"}, "notes_on_the_results": {"notes": ["The remaining notes are on the crystal's structure and ground state.", "Against the structure on which the magnetic orders were first compared, the lowest one's relaxation strains the crystal by up to 2.6% and shifts atoms by up to 0.08 Å."]}, "run_times": {"this_property": ["HSE06 single point with band energies (20 atoms, 24 k-points, bands at 6 k-points, spin-polarised): 3.1 min on 16 vCPUs (Intel Xeon)."]}}